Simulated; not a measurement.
{"formula": "Ba3AgF7", "space_group": "Cmcm", "property": "phonon spectrum", "method": {"name": "harmonic phonons by finite displacements in r²SCAN", "program": "Our DFT code for the forces and phonopy 4.13 for the interpolation, with our own scripts for the force constants and sums", "known_error": "In our tests of r²SCAN, 11 of 136 crystals with a measured structure had an imaginary mode, and in 7 crystals whose lowest mode was at 20i to 73i cm⁻¹, VASP's lay within 9 cm⁻¹ of it."}, "notes": ["The force constants are from frozen waves at 6 distinct wavevectors, on a superlattice that is at least 14 Å across.", "The LO–TO splitting is from Born charges and ε∞ found by perturbation theory in our DFT code with r²SCAN.", "The optical frequencies at Γ are without the shift of the longitudinal modes.", "The zone's boundary is listed only where a wave doubles the cell.", "The dispersion's lines are in the reciprocal axes of the conventional cell, and run from Γ up to the wave that doubles the primitive cell. A point with * is interpolated, which is least sure for the lowest branches, and can make a real mode imaginary. At ζ = 0 the longitudinal modes have their shift for that direction.", "A negative frequency is an imaginary one.", "Wavevectors q are in the reciprocal axes of the conventional cell.", "The remaining notes are on the crystal's structure and ground state.", "r²SCAN puts Cu's and Ag's filled d levels too high, so such a compound's gap is typically 1 to 2 eV too narrow, and can close."], "caution": "Some of these results are doubtful; see the notes after them.", "structure": {"cell": {"a": 12.986, "b": 7.383, "c": 8.133}, "sites": [["Ag", "4a", 0, 0, 0], ["Ba", "4b", 0, 0.5, 0], ["Ba", "8g", 0.2041, 0.1261, 0.25], ["F", "4c", 0, 0.156, 0.25], ["F", "8g", 0.1248, 0.4539, 0.25], ["F", "16h", 0.1472, 0.1992, 0.5616]], "relaxed_in": "r²SCAN", "starting_structure": "a calculated one from the Alexandria database"}, "values": {"has_imaginary_modes": true, "most_imaginary_frequency_cm-1": -49, "most_imaginary_at": "q = (1/2, 1/2, 0)", "highest_frequency_cm-1": 372, "optical_frequencies_at_gamma_cm-1": [-41, -35, 13, 30, 51, 58, 63, 63, 65, 67, 71, 75, 79, 87, 89, 90, 93, 97, 100, 101, 104, 125, 125, 126, 128, 130, 138, 144, 156, 160, 165, 174, 176, 177, 178, 184, 190, 193, 201, 202, 208, 213, 214, 215, 219, 227, 228, 235, 238, 238, 244, 251, 257, 278, 281, 286, 287, 293, 315, 328, 328, 329, 337], "highest_longitudinal_frequency_at_gamma_cm-1": 372, "frequencies_at_zone_boundary_cm-1": {"q = (1/2, 1/2, 0)": [-49, 5, 26, 39, 40, 44, 46, 46, 51, 57, 62, 62, 73, 75, 83, 86, 87, 90, 93, 98, 99, 102, 102, 111, 117, 122, 124, 128, 130, 137, 140, 155, 156, 168, 169, 182, 183, 184, 185, 187, 199, 200, 203, 212, 214, 214, 225, 225, 226, 235, 239, 243, 247, 252, 262, 266, 274, 275, 290, 293, 312, 321, 328, 332, 339, 342], "q = (0, 0, 1/2)": [-37, -37, 31, 31, 38, 38, 52, 52, 56, 56, 65, 65, 75, 75, 83, 83, 84, 84, 94, 94, 101, 101, 102, 102, 117, 117, 123, 123, 126, 126, 159, 159, 165, 165, 167, 167, 187, 187, 194, 194, 204, 204, 206, 206, 218, 218, 221, 221, 234, 234, 239, 239, 245, 245, 253, 253, 275, 275, 304, 304, 321, 321, 332, 332, 336, 336], "q = (1, 0, 0)": [-37, -33, -16, 23, 35, 42, 50, 50, 50, 51, 62, 68, 68, 76, 79, 81, 82, 85, 99, 105, 105, 109, 109, 110, 113, 116, 123, 126, 130, 134, 138, 139, 140, 141, 160, 178, 181, 182, 184, 189, 202, 208, 208, 208, 214, 222, 225, 225, 225, 242, 242, 243, 245, 253, 257, 283, 283, 286, 292, 295, 313, 315, 321, 326, 340, 368], "q = (1, 0, 1/2)": [-34, -34, 43, 43, 44, 44, 51, 51, 52, 52, 63, 63, 72, 72, 80, 80, 90, 90, 100, 100, 107, 107, 112, 112, 113, 113, 120, 120, 126, 126, 138, 138, 139, 139, 162, 162, 187, 187, 195, 195, 204, 204, 215, 215, 225, 225, 227, 227, 233, 233, 242, 242, 243, 243, 249, 249, 293, 293, 297, 297, 309, 309, 327, 327, 352, 352], "q = (1/2, 1/2, 1/2)": [25, 25, 30, 30, 38, 38, 51, 51, 62, 62, 67, 67, 73, 73, 84, 84, 92, 92, 96, 96, 98, 98, 108, 108, 118, 118, 121, 121, 137, 137, 142, 142, 150, 150, 164, 164, 189, 189, 197, 197, 203, 203, 215, 215, 219, 219, 222, 222, 230, 230, 238, 238, 244, 244, 257, 257, 269, 269, 303, 303, 317, 317, 332, 332, 337, 337]}, "dispersion_cm-1": {"(ζ, 0, 0)": {"ζ = 0": [-41, -35, 0, 0, 0, 13, 30, 51, 58, 63, 63, 67, 69, 71, 75, 79, 87, 89, 90, 93, 100, 101, 104, 118, 125, 125, 126, 128, 132, 138, 144, 156, 160, 165, 176, 177, 178, 182, 188, 190, 193, 201, 202, 208, 214, 215, 219, 224, 227, 228, 235, 238, 244, 251, 254, 278, 281, 287, 287, 293, 315, 328, 329, 329, 331, 372], "ζ = 1/2*": [-39, -34, -5, 21, 25, 28, 50, 55, 55, 59, 60, 65, 66, 69, 78, 78, 83, 83, 87, 101, 101, 107, 108, 118, 118, 120, 125, 131, 134, 138, 139, 146, 153, 157, 159, 177, 178, 183, 184, 191, 195, 205, 206, 214, 215, 216, 216, 227, 233, 234, 240, 243, 245, 247, 248, 282, 284, 286, 292, 295, 309, 321, 324, 330, 337, 370], "ζ = 1": [-37, -33, -16, 23, 35, 42, 50, 50, 50, 51, 62, 68, 68, 76, 79, 81, 82, 85, 99, 105, 105, 109, 109, 110, 113, 116, 123, 126, 130, 134, 138, 139, 140, 141, 160, 178, 181, 182, 184, 189, 202, 208, 208, 208, 214, 222, 225, 225, 225, 242, 242, 243, 245, 253, 257, 283, 283, 286, 292, 295, 313, 315, 321, 326, 340, 368]}, "(0, ζ, 0)": {"ζ = 0": [-41, 0, 0, 0, 13, 22, 30, 51, 58, 63, 65, 67, 70, 71, 75, 80, 87, 89, 93, 97, 100, 101, 104, 113, 125, 126, 128, 130, 136, 138, 154, 156, 160, 165, 174, 176, 177, 184, 190, 193, 201, 202, 203, 208, 213, 214, 219, 227, 228, 235, 237, 238, 244, 251, 257, 266, 278, 281, 287, 293, 315, 328, 328, 329, 329, 337], "ζ = 1/2*": [-49, 3, 24, 35, 39, 40, 50, 50, 54, 58, 63, 64, 68, 73, 79, 83, 89, 92, 97, 98, 102, 102, 105, 111, 114, 121, 124, 128, 129, 142, 145, 146, 151, 160, 176, 180, 183, 183, 183, 186, 203, 203, 203, 212, 216, 219, 221, 228, 228, 231, 240, 241, 248, 248, 264, 269, 273, 275, 284, 293, 320, 321, 323, 328, 336, 345], "ζ = 1": [-37, -33, -16, 23, 35, 42, 50, 50, 50, 51, 62, 68, 68, 76, 79, 81, 82, 85, 99, 105, 105, 109, 109, 110, 113, 116, 123, 126, 130, 134, 138, 139, 140, 141, 160, 178, 181, 182, 184, 189, 202, 208, 208, 208, 214, 222, 225, 225, 225, 242, 242, 243, 245, 253, 257, 283, 283, 286, 292, 295, 313, 315, 321, 326, 340, 368]}, "(0, 0, ζ)": {"ζ = 0": [-41, -35, 0, 0, 0, 13, 31, 51, 61, 63, 63, 65, 67, 75, 78, 79, 87, 89, 90, 93, 97, 100, 101, 106, 125, 125, 126, 128, 130, 138, 144, 156, 165, 169, 174, 176, 177, 178, 184, 193, 201, 202, 208, 213, 213, 215, 219, 227, 228, 235, 237, 238, 244, 251, 257, 269, 278, 287, 287, 293, 315, 328, 329, 329, 337, 346], "ζ = 1/4*": [-40, -35, 14, 21, 29, 34, 45, 53, 56, 59, 62, 67, 68, 75, 78, 79, 86, 86, 90, 99, 100, 101, 107, 111, 112, 115, 121, 128, 134, 137, 143, 160, 166, 167, 170, 174, 181, 183, 188, 198, 198, 202, 207, 210, 213, 214, 224, 225, 230, 235, 238, 240, 244, 251, 255, 256, 277, 279, 299, 299, 317, 326, 329, 330, 336, 343], "ζ = 1/2": [-37, -37, 31, 31, 38, 38, 52, 52, 56, 56, 65, 65, 75, 75, 83, 83, 84, 84, 94, 94, 101, 101, 102, 102, 117, 117, 123, 123, 126, 126, 159, 159, 165, 165, 167, 167, 187, 187, 194, 194, 204, 204, 206, 206, 218, 218, 221, 221, 234, 234, 239, 239, 245, 245, 253, 253, 275, 275, 304, 304, 321, 321, 332, 332, 336, 336]}}, "density_of_states": {"bin_width_cm-1": 20, "percent_of_modes": [1, 4, 7, 8, 8, 9, 7, 6, 3, 7, 8, 8, 7, 3, 3, 3, 6, 1, 0], "percent_imaginary": 2.7}, "mean_frequency_cm-1": null, "zero_point_energy_meV_per_atom": null, "vibrational_entropy_J_per_K_mol_atoms": null, "isochoric_heat_capacity_J_per_K_mol_atoms": null}, "ground_state": {"method": "r²SCAN", "program": "our DFT code", "energy_above_hull_meV_per_atom": 79, "magnetic_order": "none"}, "notes_on_the_results": {"notes": ["There are imaginary modes at 5 of the 6 wavevectors that were calculated. The lowest calculated mode is 49i cm⁻¹ at q = (1/2, 1/2, 0). It has 67% of its kinetic energy on F and 33% on Ba. F moves furthest. So the crystal would distort at 0 K, unless zero-point motion prevents it. Heat can make such a structure stable, which harmonic phonons can't show.", "The sums over the modes don't count as values, since they need every mode to be real. With every imaginary mode, which is 2.7% of all, taken as a real one of the same size, the sums over the zone give a mean frequency of 164 cm⁻¹, a zero-point energy of 30.6 meV per atom, and at 298 K an entropy of 36.8 and a heat capacity of 23.4 J/(K·mol of atoms).", "The remaining notes are on the crystal's structure and ground state.", "The crystal's relaxation moved far from the starting structure."]}, "run_times": {"this_property": ["Our DFT code, r²SCAN single point (22 atoms, 4×4×4 k-mesh): 25 s on 4 vCPUs (AMD EPYC).", "Our DFT code, r²SCAN single point, 91 runs: from 9 s (22 atoms, 4×4×4 k-mesh) to 88 s (44 atoms, 32 k-points) on 16 vCPUs, summing to 58 min.", "Our DFT code, r²SCAN DFPT permittivity and Born charges with their ground state (22 atoms, 3×3×3 k-mesh, further k-points of its own for the field's response): 42 s on 16 vCPUs (Intel Xeon).", "phonopy, phonon spectrum and thermal properties from given force constants (22 atoms): 13 s on 4 vCPUs (Intel Xeon).", "phonopy, phonon density of states from given force constants (22 atoms): 4 s on 4 vCPUs (Intel Xeon).", "phonopy, phonon dispersion from given force constants (22 atoms): 2 s on 4 vCPUs (Intel Xeon).", "Together these used 16 vCPU-hours."]}}